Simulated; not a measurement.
{"formula": "YMgAgCd", "space_group": "F-43m", "property": "orbital make-up of the electronic states", "method": {"name": "r²SCAN, with Löwdin's projections of the states", "program": "our DFT code", "known_error": "In our tests on 61 crystals, our DFT code and VASP agreed within 0.05 eV on a centre and 1 point on a share nine times in ten, but another choice of orbitals often changes a share by 10 to 60% of itself, and typically moves a centre by 0.1 eV, or by 0.3 for an early metal's d and 0.7 for a metal's p."}, "notes": ["Our DFT code projects the states on free atoms' orbitals, made orthogonal by Löwdin's method, and our own script averages over energy, so counts and shares are approximate.", "A shell's centre is the mean energy of the middle 80% of its filled states, over all its element's atoms, and its marks are the means around their 10% and 90% points. Its count includes its share of the bonds, so a formally empty shell has one too.", "In our tests against measurement (in arXiv:1505.05245 and arXiv:2007.11150), r²SCAN put the d states of Zn and Cd 1.6 to 3.2 eV too high.", "Energies are from the Fermi level, and states are counted down to −12 eV, or −17 for Y 4d and Cd 4d. A shell may have gaps between its marks, so its centre is a mean and needn't be a level. Weight in a distant band can pull a mark far out, and the centre too.", "Densities of states are of both spins, and are converged to about 5%, except beside narrow peaks and in dips. Those at the Fermi level are averaged over about 0.1 eV, so beside a steep edge they take in its tail.", "The rest of the states lies in shells that aren't named, such as most elements' outer s, or in no orbital, as between the atoms. Most metals' empty p shells aren't projected on, so their neighbours' counts and shares take in part of that weight.", "The d shell of Y is wide enough to take in part of the neighbours' states, so its weight in the filled states and at the Fermi level can be too high."], "structure": {"cell": {"a": 7.058}, "sites": [["Y", "4a", 0, 0, 0], ["Mg", "4b", 0.5, 0.5, 0.5], ["Ag", "4c", 0.25, 0.25, 0.25], ["Cd", "4d", 0.75, 0.75, 0.75]], "relaxed_in": "r²SCAN", "starting_structure": "a calculated one from the Alexandria database"}, "values": {"filled_shells": {"Y 4d": {"electrons_per_atom": 2.8, "centre_eV": -1.62, "lower_mark_eV": -4.9, "upper_mark_eV": -0.2}, "Ag 4d": {"electrons_per_atom": 9.8, "centre_eV": -4.96, "lower_mark_eV": -5.3, "upper_mark_eV": -4.5}, "Cd 4d": {"electrons_per_atom": 9.9, "centre_eV": -9.07, "lower_mark_eV": -9.1, "upper_mark_eV": -9.0}}, "states_at_the_fermi_level_per_eV_per_atom": 0.46, "mean_states_per_eV_per_atom_in_ranges_from_the_fermi_level": {"−1.5 to 0 eV": 0.51, "−0.3 to 0 eV": 0.63, "0 to 0.3 eV": 0.35, "0 to 1.5 eV": 0.31}, "shares_at_the_fermi_level_percent": {"Y 4d": 60, "Ag 4d": 3, "Cd 4d": 1, "the rest": 36}, "states_at_the_fermi_level_per_eV_per_atom_of_its_element": {"Y 4d": 1.1, "Ag 4d": 0.053, "Cd 4d": 0.011}}, "ground_state": {"method": "r²SCAN", "program": "our DFT code", "energy_above_hull_meV_per_atom": 0, "magnetic_order": "none"}, "notes_on_the_results": {"notes": ["Within 1.5 eV of the Fermi level the density of states, per eV and atom and averaged over about 0.1 eV, is highest (0.74) at −0.55 eV. It stays above half of that from −1.03 to +0.13 eV. Within 1.5 eV of the Fermi level it is lowest (0.18) at +1.40 eV."]}, "run_times": {"this_property": ["Our DFT code, r²SCAN single point with density of states (4 atoms, 9×9×9 k-mesh, 16×16×16 k-mesh for the density of states): 25 s on 4 vCPUs (Intel Xeon)."]}}